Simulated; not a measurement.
{"material": "amorphous SiO₂/largely crystalline HfO₂ with an oxide layer of Tb, at 10.9×10¹⁴ cations/cm²", "family": "thinner and thicker dipole layers between amorphous silica and largely crystalline hafnia", "design": {"dopant": "Tb", "codopant": null, "share": 50, "cations": 12}, "added_cations_1e14_per_cm2": {"Tb": 10.88}, "method": "Learned potentials made this structure. NEP89 quenched the two films, and PET-MAD relaxed them, and then, with every mass set to 25 u, melted the middle of the stack at 5000 K, held it at 3200 K for 4.5 ps, cooled it to 1400 K in 9 ps and then to 100 K, and relaxed it. r²SCAN in our DFT code at 500 eV (PAW, Γ point, dipole correction) then relaxed it for up to 12 steps, towards 0.12 eV/Å. Atoms tagged 0 stayed where the potentials put them, and those tagged 2 moved as one body. The undoped stacks' and crystalline oxides' values were calculated beforehand in our DFT code, with the same PAW files. A threshold shift is the vacuum step of a blank, which is the same stack with a layer of HfO₂, less this stack's. The learned potential is poor for open 4f shells, so it melted Y in place of Tb, and only the DFT relaxation tells the two apart. There Tb is trivalent, with its 4f electrons held in the core, so their levels are left out of the gap. The blank's layer has as many cations as this one. What HSE06 adds to the blank is taken from a blank with eight. No cell was tested for whether bonds still join the silica to the hafnia.", "check_against_measurements": "At this dose the method failed its check. With La, Al and Y, mean shifts from the blank were 0.37 V off, where predicting no shift gives 0.29, though the three came out in the measured order. From the stack with no layer, which wasn't the check's zero, they were 0.20 V off. The measured values were interpolated or scaled from other doses, and the other elements and quantities are unchecked at this one. No measured shift was compared for Tb.", "limits": "There is no silicon channel, gate metal or fixed charge, and the layer was put at the interface by hand. The potentials have no explicit long-range electrostatics. PET-MAD's energies favour large dipoles more than r²SCAN's do, so it probably exaggerates differences between layers. The slab's free faces can set its gap. The melt's height is fixed by an assumed volume for each oxide, which the added thickness mostly repeats.", "note": "This is one small glass. Its step scatters from glass to glass by 0.6 to 1.2 V, depending on the layer, so only the mean of many is a prediction. A state's shares are as our DFT code divides it among the atoms, and another division would give other shares.", "caution": "Some of these results are doubtful; see the notes after them.", "zero_of_the_shifts": "The blank only adds HfO₂ to HfO₂, which should shift nothing, yet its vacuum step lies 0.41 ± 0.05 V from that of the stack with no layer, for an unknown cause. So the zero of these shifts is unsure by about that much, and those from the blank were mostly more negative than the measured ones.", "threshold_shift_of_all_cells_V": {"mean": -0.633, "standard_error": 0.089, "cells": 128, "mean_from_the_stack_with_no_layer": -0.223}, "r2SCAN": {"vacuum_step_hafnia_less_silica_eV": -2.109, "slab_gap_eV": 3.989, "highest_filled_state_shares": {"O": 0.94, "Si": 0.01, "Hf": 0.03, "Tb": 0.02}, "lowest_empty_state_shares": {"O": 0.39, "Si": 0.0, "Hf": 0.61, "Tb": 0.0}, "threshold_shift_V": 1.052, "largest_force_left_eV_per_angstrom": 1.792, "dopants": {"Tb": {"effective_coordination_number": 5.71, "oxygen_bond_angstrom": 2.304, "share_of_its_oxygens_on_Si": 0.37, "share_of_its_oxygens_on_Hf": 0.59}}, "Si_O_Si_bridges": 41, "oxygens_on_one_Si": 14, "O_O_bonds": 0}, "structure_from_the_learned_potentials": {"cell_angstrom": [10.5, 10.5, 31.0], "elements": "O Si O O Si O O O Si O O O Si Si O O Si O O Si Si Si O O O O O O O Si Si O O Si O Si Si O Si O O O O O O O Si O O Si O Si O Si O Si O O O Si O O O Si O O Si Si O O O O O O Hf O O Hf O Hf O Hf O O Hf O O O O O O Hf O O Hf Hf O O Hf O Hf O O O O O O Hf Hf Hf O Hf O Hf Hf O Hf O O O O Hf O O O Hf Hf O O Hf O O O Hf O O Hf O O O Hf O O O O Tb O O O O O O Tb O Tb O Tb O O O Tb Tb Tb Tb Tb O O O Tb Tb O Tb O O", "tags": "111010011110011110000000011011011100110100001000111110100110100100001011222122221211212122112121111122112111112221121122112212211222121112221221111111111111111111111111111111", "positions_angstrom": [[8.579, 5.812, 15.634], [4.582, 8.632, 11.875], [5.953, 6.134, 9.385], [5.727, 4.44, 7.572], [7.454, 7.704, 12.248], [9.86, 3.636, 6.172], [4.069, 10.345, 7.91], [9.391, 9.577, 10.694], [0.336, 3.384, 14.711], [6.832, 3.752, 9.862], [8.854, 8.043, 12.939], [3.89, 1.062, 5.568], [5.192, 7.603, 6.356], [7.06, 2.158, 9.991], [1.07, 5.104, 10.766], [3.178, 5.865, 9.462], [1.592, 6.254, 9.624], [2.062, 2.992, 5.921], [9.553, 6.292, 6.33], [6.739, 4.906, 8.729], [4.602, 10.347, 6.365], [10.162, 10.208, 6.798], [0.714, 2.523, 8.108], [4.682, 3.587, 5.484], [3.867, 2.398, 7.827], [4.397, 2.364, 14.021], [4.518, 7.982, 10.378], [0.279, 1.008, 6.0], [8.621, 1.878, 9.454], [8.518, 8.669, 9.647], [3.622, 2.554, 6.207], [1.309, 7.655, 10.32], [3.625, 7.88, 12.905], [1.198, 4.984, 12.397], [6.201, 0.14, 6.533], [4.479, 6.776, 9.2], [7.966, 4.367, 15.494], [0.375, 1.698, 10.598], [4.22, 1.172, 8.852], [3.062, 0.84, 9.912], [7.399, 4.626, 5.596], [4.439, 8.884, 5.658], [8.222, 4.952, 8.043], [5.248, 6.187, 5.561], [5.746, 1.419, 9.35], [1.017, 6.368, 8.037], [5.783, 4.693, 5.979], [9.318, 7.638, 8.666], [7.121, 4.134, 14.12], [3.848, 3.322, 12.822], [4.217, 10.287, 11.967], [2.82, 0.66, 11.502], [0.817, 1.83, 14.887], [8.778, 4.847, 6.496], [7.115, 1.607, 11.517], [7.301, 9.563, 7.036], [8.658, 9.953, 6.257], [2.702, 4.524, 12.986], [6.745, 6.299, 12.652], [10.303, 7.266, 7.421], [0.194, 3.88, 13.134], [10.142, 0.188, 8.352], [4.367, 7.405, 7.726], [5.979, 5.112, 13.454], [7.586, 9.566, 8.638], [0.325, 8.695, 6.768], [10.347, 1.604, 9.119], [0.586, 2.57, 6.493], [6.973, 3.939, 16.732], [6.732, 8.081, 6.633], [6.168, 8.829, 12.47], [7.644, 7.72, 10.625], [8.79, 9.484, 23.502], [5.291, 6.762, 23.701], [1.792, 8.236, 25.087], [5.47, 5.351, 19.508], [3.533, 1.84, 25.51], [0.038, 0.399, 23.98], [5.284, 4.232, 23.504], [0.038, 5.648, 23.988], [7.328, 0.419, 17.568], [5.293, 8.235, 25.091], [8.915, 0.023, 19.781], [3.754, 2.881, 21.294], [7.039, 0.398, 23.988], [3.623, 5.438, 21.827], [7.037, 1.837, 25.516], [4.993, 7.683, 20.563], [0.041, 9.531, 25.454], [1.789, 6.761, 23.699], [6.944, 3.017, 21.339], [8.624, 4.238, 21.292], [1.788, 1.512, 23.695], [9.104, 9.158, 16.022], [8.785, 2.984, 25.092], [1.579, 9.346, 21.35], [5.305, 0.05, 19.669], [1.563, 10.449, 19.674], [8.745, 9.443, 17.95], [7.195, 8.152, 18.488], [1.785, 2.983, 25.088], [7.044, 9.531, 25.464], [7.289, 8.24, 21.36], [10.347, 8.146, 21.266], [3.541, 7.091, 25.51], [3.502, 10.27, 21.713], [1.432, 2.568, 18.247], [5.284, 4.142, 21.321], [0.101, 1.504, 19.386], [1.898, 4.346, 17.523], [0.038, 1.836, 25.512], [3.539, 5.648, 23.986], [8.79, 6.762, 23.7], [3.668, 6.648, 19.402], [1.997, 4.056, 21.424], [8.788, 1.514, 23.698], [6.909, 6.844, 20.01], [3.647, 5.472, 17.646], [3.543, 9.534, 25.462], [0.042, 7.089, 25.515], [0.07, 5.042, 21.704], [8.87, 9.478, 21.484], [5.296, 9.482, 23.506], [5.289, 1.51, 23.702], [5.301, 2.752, 19.083], [8.792, 8.235, 25.088], [7.038, 5.647, 23.989], [0.064, 0.156, 21.909], [2.109, 7.826, 19.998], [3.538, 0.398, 23.985], [7.029, 4.28, 25.465], [1.795, 9.483, 23.501], [4.941, 5.629, 14.578], [5.285, 2.986, 25.09], [3.706, 3.098, 16.805], [10.233, 0.505, 17.622], [5.412, 9.47, 21.368], [8.78, 4.234, 23.507], [7.043, 7.088, 25.516], [1.786, 4.232, 23.505], [5.201, 4.083, 17.63], [0.031, 4.28, 25.461], [3.534, 4.283, 25.462], [2.094, 5.088, 19.654], [6.96, 5.51, 21.839], [9.218, 0.988, 11.788], [8.213, 0.726, 13.789], [5.152, 4.176, 12.353], [10.304, 8.137, 18.242], [1.756, 7.857, 15.868], [3.939, 8.077, 18.034], [7.04, 0.226, 21.821], [9.286, 0.875, 15.631], [1.312, 2.361, 20.784], [3.371, 1.395, 19.632], [3.34, 0.263, 17.549], [2.979, 6.577, 14.444], [1.049, 6.438, 13.124], [8.579, 5.694, 19.866], [1.334, 4.392, 15.505], [7.108, 1.488, 19.722], [5.363, 9.751, 17.425], [3.237, 1.378, 15.63], [0.446, 8.416, 12.041], [1.948, 9.023, 17.82], [3.053, 2.219, 11.944], [9.102, 2.788, 19.909], [0.411, 5.626, 17.685], [0.192, 6.471, 19.72], [10.176, 7.121, 16.112], [9.283, 3.28, 15.386], [6.03, 0.644, 13.453], [5.046, 0.058, 15.357], [1.582, 10.347, 12.138]]}, "structure_after_r2SCAN": {"cell_angstrom": [10.5, 10.5, 31.0], "elements": "O Si O O Si O O O Si O O O Si Si O O Si O O Si Si Si O O O O O O O Si Si O O Si O Si Si O Si O O O O O O O Si O O Si O Si O Si O Si O O O Si O O O Si O O Si Si O O O O O O Hf O O Hf O Hf O Hf O O Hf O O O O O O Hf O O Hf Hf O O Hf O Hf O O O O O O Hf Hf Hf O Hf O Hf Hf O Hf O O O O Hf O O O Hf Hf O O Hf O O O Hf O O Hf O O O Hf O O O O Tb O O O O O O Tb O Tb O Tb O O O Tb Tb Tb Tb Tb O O O Tb Tb O Tb O O", "tags": "111010011110011110000000011011011100110100001000111110100110100100001011222122221211212122112121111122112111112221121122112212211222121112221221111111111111111111111111111111", "positions_angstrom": [[8.231, 5.507, 15.534], [4.53, 8.501, 11.857], [5.939, 6.114, 9.393], [5.727, 4.44, 7.572], [7.286, 7.517, 12.05], [9.86, 3.636, 6.172], [4.069, 10.345, 7.91], [9.448, 9.441, 10.733], [0.137, 2.901, 14.038], [6.849, 3.742, 9.839], [8.696, 7.597, 12.816], [3.89, 1.062, 5.568], [5.192, 7.603, 6.356], [7.1, 2.158, 9.884], [1.004, 5.024, 10.52], [3.212, 5.803, 9.422], [1.635, 6.217, 9.551], [2.062, 2.992, 5.921], [9.553, 6.292, 6.33], [6.739, 4.906, 8.729], [4.602, 10.347, 6.365], [10.162, 10.208, 6.798], [0.714, 2.523, 8.108], [4.682, 3.587, 5.484], [3.867, 2.398, 7.827], [4.204, 2.74, 14.4], [4.479, 7.951, 10.344], [0.279, 1.008, 6.0], [8.662, 1.9, 9.391], [8.521, 8.664, 9.626], [3.622, 2.554, 6.207], [1.454, 7.589, 10.349], [3.502, 7.77, 12.842], [1.067, 4.827, 12.113], [6.201, 0.14, 6.533], [4.479, 6.776, 9.2], [7.824, 4.055, 15.052], [0.426, 1.617, 10.582], [4.22, 1.172, 8.852], [3.106, 1.014, 9.983], [7.399, 4.626, 5.596], [4.439, 8.884, 5.658], [8.222, 4.952, 8.043], [5.248, 6.187, 5.561], [5.766, 1.404, 9.292], [1.017, 6.368, 8.037], [5.783, 4.693, 5.979], [9.318, 7.638, 8.666], [7.125, 3.954, 13.593], [3.713, 3.307, 12.939], [4.246, 10.139, 11.79], [2.85, 0.518, 11.491], [0.244, 1.303, 13.975], [8.778, 4.847, 6.496], [7.148, 1.606, 11.386], [7.301, 9.563, 7.036], [8.658, 9.953, 6.257], [2.599, 4.495, 12.696], [6.551, 6.086, 12.209], [10.303, 7.266, 7.421], [0.059, 3.598, 12.578], [10.142, 0.188, 8.352], [4.367, 7.405, 7.726], [5.906, 4.915, 13.106], [7.586, 9.566, 8.638], [0.325, 8.695, 6.768], [10.347, 1.604, 9.119], [0.586, 2.57, 6.493], [6.839, 3.282, 16.113], [6.732, 8.081, 6.633], [6.086, 8.63, 12.461], [7.53, 7.732, 10.484], [8.608, 9.032, 22.522], [5.109, 6.309, 22.721], [1.61, 7.784, 24.107], [5.166, 4.988, 18.312], [3.351, 1.388, 24.531], [-0.144, -0.053, 23.001], [5.102, 3.78, 22.524], [-0.144, 5.196, 23.008], [7.169, 0.169, 16.779], [5.111, 7.783, 24.112], [8.687, -0.433, 18.87], [3.546, 2.45, 20.526], [6.857, -0.055, 23.008], [3.439, 5.006, 20.874], [6.855, 1.385, 24.536], [4.739, 7.264, 19.383], [-0.141, 9.079, 24.474], [1.607, 6.309, 22.719], [6.745, 2.63, 20.564], [8.418, 3.827, 20.354], [1.606, 1.06, 22.715], [8.659, 8.887, 15.187], [8.603, 2.532, 24.112], [1.439, 8.884, 20.394], [5.132, -0.402, 18.715], [1.389, 10.082, 18.842], [8.364, 8.922, 17.067], [6.748, 7.716, 17.386], [1.603, 2.531, 24.108], [6.862, 9.079, 24.484], [7.122, 7.788, 20.166], [10.216, 7.677, 20.372], [3.359, 6.639, 24.531], [3.346, 9.755, 20.785], [0.064, 2.329, 16.932], [5.091, 3.684, 20.283], [-0.144, 0.973, 18.514], [1.494, 3.789, 16.796], [-0.144, 1.384, 24.532], [3.357, 5.196, 23.006], [8.608, 6.31, 22.72], [3.409, 6.274, 18.138], [1.86, 3.689, 20.45], [8.606, 1.062, 22.719], [6.665, 6.35, 18.87], [3.345, 4.949, 16.428], [3.361, 9.082, 24.482], [-0.14, 6.637, 24.535], [-0.111, 4.599, 20.753], [8.71, 8.963, 20.519], [5.114, 9.03, 22.526], [5.107, 1.058, 22.722], [5.153, 2.469, 18.365], [8.61, 7.783, 24.109], [6.856, 5.195, 23.009], [-0.109, -0.262, 20.922], [1.919, 7.462, 18.9], [3.356, -0.054, 23.005], [6.847, 3.828, 24.486], [1.613, 9.03, 22.521], [4.968, 5.431, 14.316], [5.103, 2.533, 24.11], [3.133, 2.443, 16.761], [10.213, -0.246, 16.841], [5.23, 8.963, 20.365], [8.598, 3.782, 22.528], [6.861, 6.635, 24.536], [1.604, 3.78, 22.525], [4.852, 3.578, 16.621], [-0.151, 3.827, 24.482], [3.352, 3.83, 24.482], [1.94, 4.746, 18.699], [6.689, 5.12, 20.806], [9.242, 0.908, 11.796], [7.889, 0.561, 13.565], [5.023, 3.865, 12.153], [9.847, 7.695, 17.434], [1.286, 8.1, 14.789], [3.562, 7.553, 16.632], [6.84, -0.27, 20.867], [8.887, 0.843, 15.375], [1.346, 2.146, 19.302], [3.279, 1.022, 18.729], [3.018, -0.187, 16.764], [2.853, 6.437, 14.428], [0.772, 6.143, 13.026], [8.356, 5.21, 18.846], [1.45, 3.401, 14.797], [6.901, 1.083, 18.906], [5.039, 9.325, 16.481], [2.724, 1.042, 14.998], [0.537, 8.272, 12.089], [1.404, 8.752, 16.908], [3.082, 1.89, 12.397], [8.913, 2.265, 19.203], [0.646, 5.588, 16.509], [-0.036, 6.062, 18.715], [9.759, 7.01, 14.78], [9.187, 3.123, 14.766], [5.892, 0.778, 13.076], [4.662, 0.007, 14.709], [1.666, 10.17, 12.097]]}, "notes_on_the_results": {"known_limit": "Where our DFT code holds a lanthanide's 4f shell in the core, it uses pslibrary's PAW files with an added f projector. That projector was set by agreement with VASP, so a repeat in VASP isn't wholly independent. "}, "run_times": ["melt and quench of 2 cells with the learned potential PET-MAD, 64 runs (174 atoms): 2,714 to 5,619 s each on 4 vCPUs (AMD EPYC, Intel Xeon).", "r²SCAN relaxation in our DFT code, 128 runs (174 atoms): 144 to 793 s each on 16 vCPUs (AMD EPYC, Intel Xeon).", "HSE06 single point in our DFT code, 4 runs (174 atoms): 538 to 1,112 s each on 16 vCPUs (AMD EPYC, Intel Xeon)."]}